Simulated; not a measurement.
{"formula": "Ca3MgTe4", "space_group": "Cmmm", "property": "surface energy and band edges", "of": {"face": "(2 4 1)", "terminations": ["Ca2Te2 (out of Ca3MgTe4), with Ca3MgTe4 at 2.21 Å beneath it as cut", "CaMgTe2 (out of Ca3MgTe4), with Ca3MgTe4 at 2.21 Å beneath it as cut"]}, "method": {"name": "r²SCAN+rVV10 on a slab, with HSE06 for the band edges that are marked so", "program": "dft", "known_error": "In our tests on ten faces, ionisation energies were on average 0.4 eV off in HSE06 and 0.8 in r²SCAN, and up to 1.1 and 1.7 too low (MgO), and seven faces' affinities 0.3 and 0.4 eV off on average, and up to 0.9 and 1.2; the surface energy is untested."}, "notes": ["The cut isn't flat, but goes round some atoms.", "The cut breaks 10.9 Ca–Te (3.12 to 3.21 Å) and 3.6 Mg–Te (3.04 to 3.05 Å) bonds per nm², for the two new faces together.", "The slab's two sides differ, so its energy and stress are their means, and any pair of numbers is in the order of the terminations.", "The slab is bare and stoichiometric. A learned potential (PET-OMat) chose its cut and starting positions, from which r²SCAN+rVV10 relaxed it, with its middle held. A reconstruction may have been missed.", "The remaining notes are on the crystal's structure and ground state.", "The gap in r²SCAN+rVV10 is typically 20 to 30% too narrow, by our tests.", "With spin–orbit coupling a gap in r²SCAN+rVV10 is usually too narrow, so it needn't be nearer the real one than the gap without."], "values": {"mean_surface_energy_J_per_m2": 0.62, "ionisation_energy_eV": [4.55, 5.0], "electron_affinity_eV": [2.55, 3.0], "ionisation_energy_hse06_eV": [4.72, 5.18], "electron_affinity_hse06_eV": [2.49, 2.94], "mean_tensile_surface_stress_averaged_over_directions_N_per_m": 0.5, "outer_atoms_move_out_from_slab_middle_A": [{"Te": 0.05, "Ca": -0.22}, {"Te": -0.02, "Ca": -0.31, "Mg": -0.62}]}, "structure": {"cell": {"a": 8.832, "b": 12.506, "c": 4.417}, "sites": [["Ca", "2a", 0, 0, 0], ["Ca", "4f", 0.25, 0.25, 0.5], ["Mg", "2b", 0.5, 0, 0], ["Te", "4h", 0.2632, 0, 0.5], ["Te", "4i", 0, 0.2558, 0]], "relaxed_in": "r²SCAN+rVV10", "starting_structure": "a calculated one, made by putting other elements into a structure from the Materials Project or the Crystallography Open Database and relaxing it with the learned potential PET-OMat", "slab": {"atoms": 64, "thickness_A": 17.7, "surface_cell": {"a": 8.84, "b": 12.49, "gamma": 90.0}}}, "ground_state": {"method": "r²SCAN+rVV10", "program": "dft", "energy_above_hull_meV_per_atom": 30, "magnetic_order": "none"}, "notes_on_the_results": {"notes": ["The values leave out spin–orbit coupling, which takes the crystal's gap from 2.00 to 1.73 eV, and can move both band edges."]}, "run_times": {"this_property": ["The learned potential PET-OMat, first guess at the structure, which DFT may not use (8 atoms): 10 s on 4 vCPUs (Intel Xeon).", "The learned potential PET-OMat, screening and relaxations of candidate slabs, 3 runs (at most 128 atoms): from 23 s (1 face) to 2.6 min (13 faces) on 16 vCPUs, summing to 3.5 min.", "r²SCAN+rVV10 relaxation in a fixed cell (32 atoms, 4 k-points, cell with vacuum, 4 steps): 2.2 min on 4 vCPUs (AMD EPYC 7R43).", "r²SCAN+rVV10 single point (32 atoms, 9 k-points, cell with vacuum): 11 s on 16 vCPUs (AMD EPYC 9R45).", "r²SCAN+rVV10 single point, 2 runs (8 atoms): 5 s (72 k-points) and 5 s (60 k-points) on 4 vCPUs.", "r²SCAN+rVV10 relaxation in a fixed cell, 5 runs (cell with vacuum): from 6 s (16 atoms, 8 k-points, 4 steps) to 98 s (64 atoms, 4 k-points, 5 steps) on 16 vCPUs, summing to 3.5 min.", "r²SCAN+rVV10 single point, 5 runs (cell with vacuum): from 28 s (40 atoms, 2 k-points) to 80 s (64 atoms, 6 k-points) on 16 vCPUs (Intel Xeon), summing to 4.7 min.", "r²SCAN+rVV10 single point, 6 runs: from 26 s (8 atoms, 66 k-points) to 4.1 min (24 atoms, 15 k-points, cell with vacuum) on 4 vCPUs (Intel Xeon), summing to 11 min.", "r²SCAN+rVV10 single point with band energies, 3 runs (cell with vacuum): from 57 s (48 atoms, 9 k-points, bands at 13 k-points) to 6.1 min (64 atoms, 6 k-points, bands at 17 k-points) on 16 vCPUs (Intel Xeon), summing to 8.0 min.", "r²SCAN+rVV10 single point with band energies (8 atoms, 45 k-points, bands at 1 k-point): 9 s on 4 vCPUs (Intel Xeon).", "HSE06 single point with band energies (8 atoms, 45 k-points, bands at 1 k-point): 20 s on 16 vCPUs (Intel Xeon).", "HSE06 single point, 3 runs (cell with vacuum): from 34 s (32 atoms, 4 k-points) to 2.3 min (40 atoms, 2 k-points) on 16 vCPUs, summing to 3.8 min.", "Together these used 7.3 vCPU-hours.", "These runs were for 3 cuts of its faces together."]}}